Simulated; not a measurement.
{"formula": "Cu4Au3Ga2", "space_group": "C2/m", "property": "Bader charges", "method": {"name": "r²SCAN, with Bader's analysis of the density", "program": "our DFT code", "known_error": "In our tests on over 100 crystals, our DFT code's and VASP's mean charges of an element differed by 0.01 e in the median, and by about 0.3 e at most, in perchlorates, where our DFT code's match a calculation with all the electrons."}, "notes": ["Sites are numbered by element in the order of the structure's list, and are given only where an element's atoms differ by 0.05 e or more.", "A Bader charge is not an oxidation state: in a salt it's usually smaller, and in an alloy it also counts how the atoms share the space.", "Our own script averages the atoms' charges, and gives any maximum of the density on a bond between two like atoms of a non-metal or metalloid to those atoms.", "Electrons between the atoms, as in an electride, count as an atom's unless the density has a maximum there.", "The values leave out spin–orbit coupling."], "values": {"mean_charges_e": {"Cu": 0.13, "Au": -0.51, "Ga": 0.52}, "charges_of_unlike_sites_e": {"Cu1": 0.18, "Cu2": 0.07, "Au1": -0.45, "Au2": -0.54}, "mean_basin_volumes_Å3": {"Cu": 11.9, "Au": 19.1, "Ga": 12.6}}, "structure": {"cell": {"a": 11.646, "b": 3.61, "c": 6.598, "beta": 110.27}, "sites": [["Cu", "4i", 0.108, 0, 0.6895], ["Cu", "4i", 0.3291, 0, 0.007], ["Au", "2a", 0, 0, 0], ["Au", "4i", 0.4224, 0, 0.6338], ["Ga", "4i", 0.2289, 0, 0.2883]], "relaxed_in": "r²SCAN", "starting_structure": "a calculated one from the Alexandria database"}, "ground_state": {"method": "r²SCAN", "program": "our DFT code", "energy_above_hull_meV_per_atom": 39, "magnetic_order": "none"}, "run_times": {"this_property": ["Our DFT code, r²SCAN single point with Bader charges (9 atoms, 800 k-points): 20 s on 16 vCPUs (AMD EPYC)."]}}